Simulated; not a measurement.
{"formula": "Ba3CaAu4", "space_group": "P4/mmm", "property": "electric field gradients and quadrupole couplings", "method": {"name": "r²SCAN", "program": "dft", "known_error": "These runs use's own PAW data, which differ from the ground state's."}, "notes": ["The gradients are for atoms at rest. Vzz is the tensor's principal value of largest size. A coupling is the size of eQVzz/h, for the isotope's tabulated quadrupole moment Q (Stone, IAEA, INDC(NDS)-0833, 2021). A site's number counts its element's sites in the structure's order.", "Spin–orbit coupling is left out, which can move the gradients at and beside Au. In our tests it moved some heavy elements' by next to nothing, and Bi's in Bi₂Se₃ by over half."], "caution": "Some of these results are doubtful; see the notes after them.", "structure": {"cell": {"a": 3.899, "c": 15.55}, "sites": [["Ba", "1a", 0, 0, 0], ["Ba", "2g", 0, 0, 0.2614], ["Ca", "1b", 0, 0, 0.5], ["Au", "2h", 0.5, 0.5, 0.1304], ["Au", "2h", 0.5, 0.5, 0.4024]], "relaxed_in": "r²SCAN", "starting_structure": "a calculated one from the Alexandria database"}, "values": {"sites": {"Ba1": {"Vzz_1e21_V_per_m2": -2.42, "asymmetry": 0.0, "isotope": "137Ba", "quadrupole_coupling_size_MHz": 13.8, "highest_NQR_line_MHz": 6.9}, "Ba2": {"Vzz_1e21_V_per_m2": -3.65, "asymmetry": 0.0, "isotope": "137Ba", "quadrupole_coupling_size_MHz": 20.8, "highest_NQR_line_MHz": 10.4}, "Ca": {"Vzz_1e21_V_per_m2": 3.09, "asymmetry": 0.0, "isotope": "43Ca", "quadrupole_coupling_size_MHz": 3.05, "highest_NQR_line_MHz": 0.654}, "Au1": {"Vzz_1e21_V_per_m2": 1.44, "asymmetry": 0.0, "Vzz_axis": "along c", "isotope": "197Au", "quadrupole_coupling_size_MHz": 19.1, "highest_NQR_line_MHz": 9.54}, "Au2": {"Vzz_1e21_V_per_m2": -6.58, "asymmetry": 0.0, "Vzz_axis": "along c (towards a neighbouring Au)", "isotope": "197Au", "quadrupole_coupling_size_MHz": 87.1, "highest_NQR_line_MHz": 43.5}}}, "ground_state": {"method": "r²SCAN", "program": "dft", "energy_above_hull_meV_per_atom": 41, "magnetic_order": "none"}, "notes_on_the_results": {"notes": ["At Au1, a coarser mesh of k-points changes the gradient by 16%.", "By Löwdin's projections in the DFT code, Au1's d orbitals hold 9.71 electrons, and dxy + dx²−y² − (dxz + dyz)/2 − dz² is +0.01, with z along the axis of Vzz; Au2's d orbitals hold 9.72 electrons, and dxy + dx²−y² − (dxz + dyz)/2 − dz² is 0.00, with z along the axis of Vzz. These counts move charge from anions to cations, so they compare only between sites with like neighbours, and to about 0.03 electron. A positive imbalance makes Vzz more positive, but uneven p orbitals, which aren't counted, often outweigh it.", "The gradient at Au1 and Au2 is less sure than the known error says. Those of linear gold(I) were 11 to 38% too small, and those of square-planar gold(III) up to 1.9 mm/s off, most of all where the measured one is near zero.", "At Ba1, Ba2 and Ca, a coarser mesh of k-points may change the gradient by up to a quarter, or by 0.04 × 10²¹ V/m² where it is small."]}, "run_times": {"this_property": ["r²SCAN single point with electric field gradients (8 atoms, 1,734 k-points): 3.2 min on 4 vCPUs (Intel Xeon).", "r²SCAN single point with electric field gradients on a coarser k-mesh as a check (8 atoms, 768 k-points): 36 s on 4 vCPUs (Intel Xeon).", "r²SCAN single point (8 atoms, 392 k-points): 25 s on 4 vCPUs (AMD EPYC).", "Together these used 17 vCPU-minutes."]}}